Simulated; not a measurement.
{"formula": "Rb2CaH2F2", "space_group": "I4/mmm", "property": "relaxed structure and formation energy", "method": {"name": "r²SCAN", "program": "dft", "known_error": "On compounds other than oxides and halides in our tests, it missed measured formation enthalpies by 0.06 eV per atom and volumes by 1.6% on average. Its competing phases and elements may have used any of our builds. Put on one zero, their energies agreed within 0.13 meV per atom in nine of ten, but about one magnetic run in fifty ended in another state."}, "notes": ["A learned potential took the relaxation's first steps, and DFT finished it. No distortion of lower symmetry was looked for, except any that an order of spins or orbitals brings, so the crystal may be unstable against one.", "The hull is built from a list of measured and predicted phases of these elements, in the same method. Most of those were relaxed by a learned potential and then loosely by DFT, which in a few left the potential's cell as it was.", "The formation energy leaves out zero-point energy, which matters with so much hydrogen.", "The formation energy is relative to bcc Rb, fcc Ca, H₂ molecules and F₂ molecules.", "Our list of phases has no other structure of this formula, so none was compared.", "The gap in r²SCAN is typically 20 to 30% too narrow, by our tests."], "structure": {"cell": {"a": 4.395, "c": 14.26}, "sites": [["Rb", "4e", 0, 0, 0.349], ["Ca", "2a", 0, 0, 0], ["H", "4c", 0, 0.5, 0], ["F", "4e", 0, 0, 0.1571]], "relaxed_in": "r²SCAN", "before_relaxation": {"source": "a calculated one, made by putting other elements into a structure from the Materials Project or the Crystallography Open Database and relaxing it with the learned potential PET-OMat", "space_group": "I4/mmm", "cell": {"a": 4.47, "c": 14.397}, "sites": [["Rb", "4e", 0, 0, 0.3497], ["Ca", "2a", 0, 0, 0], ["H", "4c", 0, 0.5, 0], ["F", "4e", 0, 0, 0.1572]]}}, "values": {"formation_energy_eV_per_atom": -1.932, "energy_above_hull_meV_per_atom": 34, "cohesive_energy_eV_per_atom": 3.36, "band_gap_eV": 4.19, "gap_is_direct": false, "least_direct_gap_eV": 4.41, "density_g_per_cm3": 3.03, "volume_Å3_per_atom": 19.67, "magnetic_order": "none", "dimensions_of_bonding": 3, "is_polar": false, "nearest_neighbours_Å": {"Ca–H": 2.2, "Ca–F": 2.24, "Rb–F": 2.74}, "neighbours": {"Rb": "5 F (1 at 2.74 and 4 at 3.11 Å) and 4 H at 3.08 Å", "Ca": "4 H at 2.20 Å and 2 F at 2.24 Å (F–Ca–F 180°) [CaH₄F₂ octahedron]", "H": "2 Ca at 2.20 Å (180° apart) and 4 Rb at 3.08 Å", "F": "1 Ca at 2.24 Å and 5 Rb (1 at 2.74 and 4 at 3.11 Å)"}, "shortest_distances_of_other_pairs_Å": {"Rb–Ca": 3.78}, "lowest_mixture_of_other_formulas": [{"formula": "Rb2CaH3F", "space_group": "Immm", "share_of_atoms": 0.5, "formation_energy_eV_per_atom": -1.201, "structure_is_from": "Alexandria"}, {"formula": "RbCaF3", "space_group": "Pm-3m", "share_of_atoms": 0.357, "formation_energy_eV_per_atom": -3.72, "structure_is_from": "the Materials Project"}, {"formula": "RbH", "space_group": "Fm-3m", "share_of_atoms": 0.143, "formation_energy_eV_per_atom": -0.257, "structure_is_from": "the Materials Project"}], "energy_above_that_mixture_meV_per_atom": 34}, "notes_on_the_results": {"notes": ["Through its 4 H and 2 F, Ca shares corners with 4 Ca (Ca–H–Ca 180°). That count leaves out Rb.", "No moments survive from a start with parallel spins.", "The band gap is indirect, from the zone-boundary point k = (0.5, 0.5, 0) to the zone-boundary point k = (0, 0, 1). The least direct gap lies at the zone-boundary point k = (0.5, 0.5, 0). Here k is in the reciprocal axes of the conventional cell."]}, "run_times": {"relaxation_and_ground_state": ["The learned potential PET-MAD, first guess at the structure, which DFT may not use (7 atoms): 11 s on 4 vCPUs (AMD EPYC).", "r²SCAN single point, 2 runs (7 atoms): 8 s (64 k-points, spin-polarised) and 8 s (288 k-points) on 4 vCPUs (Intel Xeon).", "r²SCAN relaxation (7 atoms, 64 k-points, 4 steps): 8 s on 4 vCPUs (Intel Xeon).", "r²SCAN single point with band energies, 2 runs (7 atoms, 64 k-points): 5 s (bands at 7 k-points) and 10 s (bands at 54 k-points) on 4 vCPUs (Intel Xeon).", "Together these used 3.3 vCPU-minutes."]}}